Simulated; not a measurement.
{"formula": "TiSi2", "space_group": "Fddd", "property": "dilute substitutional solute", "of": {"solute": "Ru"}, "method": {"name": "r²SCAN supercell, relaxed in a fixed cell and corrected for its strain", "program": "dft", "known_error": "In pure non-magnetic metals, plain r²SCAN missed 22 measured heats of solution by 0.13 eV on average and up to 0.5, 32 changes of volume by 0.6 Å³ and up to 3.8, with transition metals' the worst, and 18 bindings with a vacancy by 0.07 eV and up to 0.2, and all three heats at saturation were 0.3 to 0.7 eV too high; no compound was checked."}, "notes": ["One atom of Ru took the place of one of Ti or Si in a supercell of 48 atoms that repeats every 9.5 Å, and the atoms were relaxed in the fixed cell. Each of two unlike sites was calculated.", "No site between the atoms was calculated. Each relaxation kept its starting symmetry, so a lower form with less would have been missed. Zero-point motion and the entropy of vibrations are left out.", "The remaining notes are on the crystal's structure and ground state.", "A real form can lie above another if it is made at high pressure or temperature. DFT can also misrank two forms, as r²SCAN puts rutile above anatase, and hcp Co above bcc."], "values": {"replaces": "Ti", "heat_of_solution_from_its_element_eV": -1.15, "chemical_potential_of_the_replaced_atom_for_that_heat_from_its_element_eV": -1.59, "heat_of_solution_at_saturation_eV": 0.55, "change_of_volume_Å3_per_solute_atom": -5.6}, "structure": {"origin_choice": 2, "cell": {"a": 4.777, "b": 8.229, "c": 8.523}, "sites": [["Ti", "8a", 0.125, 0.125, 0.125], ["Si", "16f", 0.125, 0.4624, 0.125]], "relaxed_in": "r²SCAN", "starting_structure": "a measured one from the Crystallography Open Database"}, "ground_state": {"method": "r²SCAN", "program": "dft", "energy_above_hull_meV_per_atom": 23, "magnetic_order": "none"}, "notes_on_the_results": {"notes": ["Its heat of solution on Ti is −1.15 eV, counted from hcp Ru (space group P6_3/mmc), so dissolving it gives off heat. That is for the growth of the host that favours the solute most, with a chemical potential, counted from the element at 0 K, of −1.59 eV for Ti, in equilibrium with elemental Si. It would be 1.26 eV on Si, in the growth that favours each. At saturation the heat on Ti is 0.55 eV, with chemical potentials, counted from the elements at 0 K, of −1.70 eV for Ru and −1.59 eV for Ti, in equilibrium with solid RuSi₂ from the Materials Project. The higher that is, the less dissolves.", "Relaxing moves the nearest atoms: 10 Si by 0.01 Å outwards on average. By the cell's stress and the host's bulk modulus, each atom of Ru would shrink the crystal by 5.6 Å³, or 40% of a mean atom's volume. For the fixed cell's strain, 0.01 eV has been taken off its energy there. The Ru has next to no moment.", "The remaining notes are on the crystal's structure and ground state.", "The crystal lies 23 meV per atom above another structure of this formula, one from the Materials Project in space group Cmcm."]}, "run_times": {"this_property": ["Choice of a supercell: 3 s on 16 vCPUs (Intel Xeon).", "r²SCAN single point, 3 runs (6 atoms, 12×12×12 k-mesh): 8 to 13 s each on 4 vCPUs, summing to 33 s.", "r²SCAN single point, 4 runs (48 atoms): from 36 s (3×3×3 k-mesh, spin-polarised) to 2.0 min (6×6×6 k-mesh) on 16 vCPUs, summing to 5.2 min.", "r²SCAN relaxation in a fixed cell, 4 runs (48 atoms, 3×3×3 k-mesh): from 27 s (5 steps) to 36 s (7 steps) on 16 vCPUs, summing to 2.0 min.", "Together these used 2.0 vCPU-hours.", "Its runs, timed or not, include those on the perfect crystal, but not any shared ones behind its elements' energies and its competing phases."]}}